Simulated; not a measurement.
{"formula": "MgSc5S6", "space_group": "C2/m", "property": "plasma frequency and Fermi velocity", "method": {"name": "r²SCAN", "program": "The DFT code and BoltzTraP2 26.3.1", "known_error": "In our tests on 28 metals, its plasma frequencies missed the measured ones by 13% in the median and were mostly too high, most of all in the magnets Fe and FeSn, at 1.7 and 2.6 times the measured."}, "notes": ["BoltzTraP2 interpolated the bands from 2114 irreducible k-points. The sums over the Fermi surface are at 300 K, without spin–orbit coupling. The plasma frequency is Drude's, unscreened. All electrons are taken to have one mean free path λ, which isn't calculated. Correlations that make electrons heavier are left out."], "structure": {"cell": {"a": 6.37, "b": 11.069, "c": 6.378, "beta": 109.51}, "sites": [["Mg", "2a", 0, 0, 0], ["Sc", "2d", 0, 0.5, 0.5], ["Sc", "4g", 0, 0.3334, 0], ["Sc", "4h", 0, 0.1654, 0.5], ["S", "4i", 0.2451, 0, 0.7557], ["S", "8j", 0.2464, 0.1639, 0.2483]], "relaxed_in": "r²SCAN", "starting_structure": "a calculated one from the Alexandria database"}, "values": {"plasma_frequency_eV": 3.7, "rms_fermi_velocity_1e5_m_per_s": 4.97, "resistivity_times_mean_free_path_1e-16_ohm_m2": 19.2, "lowest_plasma_frequency_eV": 2.92, "highest_plasma_frequency_eV": 4.4, "resistivity_times_mean_free_path_along_best_axis_1e-16_ohm_m2": 14.2, "resistivity_times_mean_free_path_along_worst_axis_1e-16_ohm_m2": 28.6}, "ground_state": {"method": "r²SCAN", "program": "dft", "energy_above_hull_meV_per_atom": 44, "magnetic_order": "none"}, "notes_on_the_results": {"notes": ["The plasma frequency is 4.40 eV along [101], 3.64 along b and 2.92 along [10−1], with a root mean square of 3.70. On their own k-mesh, these sums have 0.37 states per eV and atom at the Fermi level.", "The resistivity times λ is 14.2 × 10⁻¹⁶ Ω m² at 2° from [101], 19.6 along b and 28.6 at 2° from [10−1], with a harmonic mean of 19.2."]}, "run_times": {"this_property": ["r²SCAN single point with band energies, 7 runs (12 atoms, 6×6×6 k-mesh): from 11 s (bands at 109 k-points) to 57 s (bands at 2,114 k-points) on 16 vCPUs (AMD EPYC), summing to 2.5 min.", "BoltzTraP2, band interpolation and Boltzmann transport, 4 runs (12 atoms, 6 bands): from 5 s (109 irreducible k-points) to 27 s (2,114 irreducible k-points) on 4 vCPUs (AMD EPYC), summing to 44 s.", "Together these used 43 vCPU-minutes."]}}